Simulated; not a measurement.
{"formula": "Cs2VF4", "space_group": "I4/mmm", "property": "lattice thermal conductivity", "of": {"temperature_K": 300}, "method": {"name": "the phonons' Boltzmann equation with three-phonon, four-phonon and isotope scattering but none by spins, and wave-like tunnelling between branches, on forces from r²SCAN+U", "program": "The DFT code, phono3py 4.13 and FourPhonon 1.3, with our own scripts for the force constants", "known_error": "In our test of r²SCAN near 300 K on 7 crystals with such strongly damped phonons, it was typically a factor of 1.4 from the measured value, and mostly too low. None of those was a metal or a magnet, or held hydrogen."}, "notes": ["The crystal is taken as perfectly ordered, and any mixing of its elements on one kind of site, as in a solid solution, would usually lower the conductivity, and greatly if their masses differ widely.", "The conductivity is a mean over directions, for the perfect lattice as it is at 0 K, whether or not that survives to this temperature.", "The force constants were fitted to the forces in 50 randomly displaced supercells, with Born charges found by perturbation theory with PBEsol+U, on the crystal as relaxed in that, with a U of 2.4 eV on V.", "The strongest bonds set the cubic forces' share, which says little of a loosely held atom.", "The carriers' medians are weighted by the heat that each mode carries, and that of the free path needn't be the product of the other two. These medians follow whichever modes still carry the heat, so more scattering can raise them.", "The carriers' speed along a direction is only its part that way, and the figures that name no direction are of the mean.", "Branches are counted from the lowest at each wavevector.", "The phonons' mesh has 2,250 wavevectors, and a listed mode's share of the heat is that of all its equivalent wavevectors together. The modes nearest Γ also stand for the longer waves that the mesh misses, so their shares, and those of the lowest frequencies, depend on the mesh.", "Tunnelling between branches is in the conductivity, and is left out of the shares of the heat and of the medians.", "An element's sites are numbered in the order in which the structure lists them.", "The heat capacity and the diffusivity too are the vibrations' alone.", "Wavevectors q are in the reciprocal axes of the conventional cell.", "The remaining notes are on the crystal's structure and ground state.", "In our tests on five chlorides and bromides, the gap in r²SCAN with a U was up to 1.5 eV too narrow. We have tested no fluoride, whose gap may be several eV too narrow.", "r²SCAN+U can choose the wrong magnetic order, or give one to a crystal that really has none."], "caution": "Some of these results are doubtful; see the notes after them.", "structure": {"cell": {"a": 4.27, "c": 14.757}, "sites": [["Cs", "4e", 0, 0, 0.3514], ["V", "2a", 0, 0, 0], ["F", "4c", 0, 0.5, 0], ["F", "4e", 0, 0, 0.1411]], "relaxed_in": "r²SCAN+U (U = 1 eV on V)", "starting_structure": "a calculated one from the Alexandria database"}, "values": {"conductivity_W_per_m_K": 2.3, "conductivity_by_axis_W_per_m_K": {"a": 2.9, "b": 2.9, "c": 1.2}, "isotopically_pure_conductivity_W_per_m_K": 2.3, "conductivity_in_100_nm_grains_W_per_m_K": 1.7, "conductivity_by_axis_within_one_100_nm_grain_W_per_m_K": {"a": 2.1, "b": 2.1, "c": 0.71}, "frequency_below_which_heat_is_carried_in_100_nm_grains_cm-1": {"50%": 47, "90%": 258}, "percent_of_heat_by_the_lowest_three_branches_in_100_nm_grains": 65, "lattice_thermal_diffusivity_mm2_per_s": 1.2, "isochoric_heat_capacity_MJ_per_m3_K": 1.97, "heat_carriers": {"median_free_path_nm": 27, "median_speed_km_per_s": 2.0, "median_lifetime_ps": 12, "percent_of_heat_capacity_that_carries_half_the_heat": 0.9}, "heat_carriers_along_the_best_direction": {"median_speed_km_per_s": 1.7, "median_lifetime_ps": 10, "percent_of_heat_capacity_that_carries_half_the_heat": 0.69}, "heat_carriers_along_the_worst_direction": {"median_speed_km_per_s": 1.4, "median_lifetime_ps": 29, "percent_of_heat_capacity_that_carries_half_the_heat": 0.11}, "frequency_below_which_heat_is_carried_cm-1": {"50%": 36, "90%": 227}, "percent_of_heat_by_frequency_cm-1": {"0 to 50": 68, "50 to 100": 13, "100 to 150": 4, "150 to 200": 3, "200 to 250": 4, "250 to 300": 5, "over 300": 2}, "percent_of_heat_by_branch": {"1": 30, "2": 23, "3": 23, "4": 1, "5": 3, "6": 2, "7 to 21": 19}, "modes_that_carry_the_most_heat": [{"branch": 3, "at": "q = (1/15, 0, 1/5)", "equivalent_wavevectors": 8, "frequency_cm-1": 24, "speed_km_per_s": 3.7, "lifetime_ps": 43, "percent_of_heat": 4.8}, {"branch": 3, "at": "q = (1/15, 0, 0)", "equivalent_wavevectors": 4, "frequency_cm-1": 22, "speed_km_per_s": 4.1, "lifetime_ps": 50, "percent_of_heat": 4.2}, {"branch": 1, "at": "q = (1/15, 0, 0)", "equivalent_wavevectors": 4, "frequency_cm-1": 8, "speed_km_per_s": 1.6, "lifetime_ps": 200, "percent_of_heat": 2.5}, {"branch": 2, "at": "q = (1/15, 0, 1/5)", "equivalent_wavevectors": 8, "frequency_cm-1": 15, "speed_km_per_s": 2.3, "lifetime_ps": 39, "percent_of_heat": 1.7}, {"branch": 2, "at": "q = (1/15, 1/15, 1/5)", "equivalent_wavevectors": 8, "frequency_cm-1": 19, "speed_km_per_s": 2.2, "lifetime_ps": 46, "percent_of_heat": 1.7}, {"branch": 3, "at": "q = (1/15, 1/15, 1/5)", "equivalent_wavevectors": 8, "frequency_cm-1": 32, "speed_km_per_s": 3.7, "lifetime_ps": 16, "percent_of_heat": 1.7}, {"branch": 1, "at": "q = (0, 0, 1/5)", "equivalent_wavevectors": 2, "frequency_cm-1": 6, "speed_km_per_s": 1.4, "lifetime_ps": 410, "percent_of_heat": 1.6}, {"branch": 2, "at": "q = (0, 0, 1/5)", "equivalent_wavevectors": 2, "frequency_cm-1": 6, "speed_km_per_s": 1.4, "lifetime_ps": 410, "percent_of_heat": 1.6}], "heat_capacity_weighted_anharmonic_linewidth_percent_of_frequency": 4.5, "cubic_forces_at_classical_thermal_displacements_percent_of_harmonic": 25, "four_phonon_percent_of_heat_carrying_phonons_scattering": 9, "tunnelling_percent_of_conductivity": 7}, "ground_state": {"method": "r²SCAN+U", "program": "dft", "energy_above_hull_meV_per_atom": 0, "magnetic_order": "antiferromagnetic"}, "notes_on_the_results": {"notes": ["The forces are those of the antiferromagnetic state that was calculated, at 0 K. Its spins then have less symmetry than the crystal, so the fit averages the force constants over their domains, and misses the harmonic forces by 0.9%. Heat that the spins carry is left out, and so is their scattering of phonons. That scattering would lower the lattice's part, above all where the spins are disordered. In our test at 300 K, MnF₂, MnO and MnTe, and NiO and Fe₂O₃ with a U, came out at 0.7 to 1.4 times their measured conductivities, but Cr₂O₃ at 3.4 times.", "The conductivity would be 10% higher without four-phonon scattering, and 1% lower in the relaxation-time approximation.", "Our own correction for the longest sound waves, which phono3py's mesh samples poorly, gives 10% of the conductivity.", "The grains' walls are taken to scatter every phonon. The conductivity in grains includes 0.15 W/(m K) of tunnelling, which was calculated again with the walls' scattering added to the modes' widths. The values by axis within one grain include tunnelling.", "Tunnelling isn't calculated again for the mean values without four-phonon scattering and with one isotope of each element, but is held at 0.15 W/(m K).", "By the fitted force constants, the lowest optical mode at Γ is 59 cm⁻¹, moving the atoms mostly perpendicular to c, with 95% of its kinetic energy on Cs; and the lowest mode of the waves that double the cell, at the zone-boundary point q = (0, 0, 1), is 23 cm⁻¹, moving the atoms mostly perpendicular to c, with 64% of its kinetic energy on Cs, 21% on F (11% on F1) and 15% on V. Under 40 cm⁻¹ the fit can be off by tens of cm⁻¹, and can hide a weak instability. A mode can be low because its atoms are heavy, so these shares needn't show which atom is held most loosely.", "At 300 K its phonons are strongly damped. Heat then also shifts their frequencies, which is left out, and can change the value by a third or more.", "A separate calculation of its harmonic spectrum, by frozen waves, found no imaginary mode at its own wavevectors."]}, "run_times": {"this_property": ["Drawing of randomly displaced supercells: 1 s on 4 vCPUs (AMD EPYC).", "r²SCAN+U single point, 52 runs (spin-polarised): from 8 s (56 atoms, 4 k-points) to 81 s (70 atoms, 9 k-points) on 16 vCPUs, summing to 21 min.", "r²SCAN+U single point, 2 runs (42 atoms, 2 k-points, spin-polarised): 32 to 33 s each on 4 vCPUs (Intel Xeon).", "PBEsol+U single point, 2 runs (14 atoms, spin-polarised): 15 s (36 k-points) and 32 s (144 k-points) on 4 vCPUs (Intel Xeon).", "PBEsol+U relaxation (14 atoms, 36 k-points, spin-polarised, 6 steps): 18 s on 4 vCPUs (Intel Xeon).", "PBEsol+U single point with band energies, 2 runs (14 atoms, 144 k-points, spin-polarised): 11 s (bands at 28 k-points) and 15 s (bands at 64 k-points) on 16 vCPUs (Intel Xeon).", "PBEsol+U DFPT permittivity and Born charges with their ground state (14 atoms, 75 k-points, further k-points of its own for the field's response, spin-polarised): 34 s on 16 vCPUs (Intel Xeon).", "phono3py and FourPhonon, phonon Boltzmann transport with three-phonon scattering and randomly sampled four-phonon processes, after a fit of force constants to given forces (7 atoms, 2,250 three-phonon q-points): 3.5 min on 16 vCPUs (Intel Xeon).", "Together these used 7.1 vCPU-hours."]}}